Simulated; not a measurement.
{"formula": "LaIrIn2Te", "space_group": "P4/mmm", "property": "Mössbauer parameters", "of": {"nucleus": "193Ir"}, "method": {"name": "r²SCAN+rVV10", "program": "dft", "known_error": "These runs use's own PAW data, which differ from the ground state's."}, "notes": ["Spin–orbit coupling is left out, which can move the gradients at and beside Ir, In and Te. In our tests it moved some heavy elements' by next to nothing, and Bi's in Bi₂Se₃ by over half."], "values": {"sites": {"Ir": {"isomer_shift_mm_per_s": 1.3, "quadrupole_splitting_mm_per_s": 12.07, "Vzz_1e21_V_per_m2": 78.3, "asymmetry": 0, "Vzz_axis": "along c (towards a neighbouring La)"}}}, "structure": {"cell": {"a": 5.135, "c": 5.441}, "sites": [["La", "1a", 0, 0, 0], ["Ir", "1b", 0, 0, 0.5], ["In", "2e", 0, 0.5, 0.5], ["Te", "1c", 0.5, 0.5, 0]], "relaxed_in": "r²SCAN+rVV10", "starting_structure": "a calculated one from the Alexandria database"}, "ground_state": {"method": "r²SCAN+rVV10", "program": "dft", "energy_above_hull_meV_per_atom": 95, "magnetic_order": "none"}, "notes_on_the_results": {"notes": ["The parameters are for atoms at rest. Velocities are for the γ ray of 73 keV. The splitting has the sign of eQVzz, for the ground level's tabulated quadrupole moment Q of +751 mb (Stone, IAEA, INDC(NDS)-0833, 2021).", "By Löwdin's projections in the DFT code, Ir's d orbitals hold 8.16 electrons, and dxy + dx²−y² − (dxz + dyz)/2 − dz² is +0.02, with z along the axis of Vzz. These counts move charge from anions to cations, so they compare only between sites with like neighbours, and to about 0.03 electron. A positive imbalance makes Vzz more positive, but uneven p orbitals, which aren't counted, often outweigh it.", "The isomer shift is against Ir metal, from the density at the nucleus by a straight line that is fitted to the measured shifts of 7 sites. So few sites make the known error itself unsure, and five of them are complex ions, which we calculated in salts of our own choice."]}, "run_times": {"this_property": ["r²SCAN+rVV10 single point with electric field gradients (5 atoms, 2,816 k-points): 64 s on 4 vCPUs (Intel Xeon).", "r²SCAN+rVV10 single point with electric field gradients on a coarser k-mesh as a check (5 atoms, 1,296 k-points): 12 s on 4 vCPUs (Intel Xeon).", "r²SCAN+rVV10 single point (5 atoms, 588 k-points): 18 s on 4 vCPUs (AMD EPYC).", "Together these used 6.3 vCPU-minutes."]}}